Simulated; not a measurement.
{"formula": "La2Ti2O5Se2", "space_group": "C2/m", "property": "band gap", "method": {"name": "HSE06, without phonons or spin–orbit coupling, but for the values that name the coupling", "program": "dft", "known_error": "In our tests on 150 semiconductors to which it gave 1 to 4 eV, HSE06 missed the measured gap by 0.3 eV on average, and was up to about 1 eV too narrow in ionic ones."}, "notes": ["The change that spin–orbit coupling makes to the gap is from HSE06 made self-consistent with it.", "In our tests on 16 gaps under 4 eV, HSE06 with the coupling was 0.2 eV narrower than measured on average, and it can be 1 eV narrower in an ionic crystal.", "Coordinates of k are in the reciprocal axes of the conventional cell."], "values": {"band_gap_eV": 1.66, "gap_type": "direct", "valence_top_at": "Γ", "conduction_bottom_at": "Γ", "least_direct_gap_eV": 1.66, "band_gap_with_spin_orbit_eV": 1.49, "least_direct_gap_with_spin_orbit_eV": 1.49}, "structure": {"cell": {"a": 5.594, "b": 5.588, "c": 12.422, "beta": 102.67}, "sites": [["La", "4i", 0.3429, 0, 0.6853], ["Ti", "4i", 0.0549, 0, 0.1478], ["O", "2a", 0, 0, 0], ["O", "8j", 0.1499, 0.246, 0.8184], ["Se", "4i", 0.2013, 0, 0.4019]], "relaxed_in": "r²SCAN", "starting_structure": "a calculated one from the Alexandria database"}, "ground_state": {"method": "r²SCAN", "program": "dft", "energy_above_hull_meV_per_atom": 42, "band_gap_eV": 0.95, "magnetic_order": "none"}, "notes_on_the_results": {"notes": ["The valence bands are as high at the zone-boundary point k = (0, 0, 0.5), to within 0.01 eV."]}, "run_times": {"this_property": ["HSE06 single point with band energies, 2 runs (11 atoms): 27 s (48 k-points, bands at 3 k-points) and 74 s (98 k-points, bands at 2 k-points) on 16 vCPUs (AMD EPYC).", "r²SCAN+SOC single point with band energies (11 atoms, 75 k-points, with a search for the band edges over many further k-points): 16 s on 16 vCPUs (AMD EPYC).", "HSE06+SOC single point with band energies (11 atoms, 48 k-points, bands at 1 k-point): 2.9 min on 16 vCPUs (AMD EPYC).", "Together these used 78 vCPU-minutes."]}}